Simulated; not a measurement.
{"formula": "Mo9Se11", "space_group": "Cmcm", "property": "pair of antisites", "of": {"defect": "Mo and Se on each other's sites", "ends_as": "another defect, in which an exchanged atom lies far from the site that it was given", "charge": 0}, "method": {"name": "r²SCAN supercell, relaxed in a fixed cell", "program": "dft", "known_error": "It wasn't checked against measurement; in our tests larger cells changed it by up to 0.52 eV, and may change it by more where the two atoms aren't neighbours or leave their sites."}, "notes": ["Two nearby atoms of unlike elements, from among Mo and Se, were exchanged in an antiferromagnetic supercell of 80 atoms that repeats every 12.1 Å, and all atoms were relaxed in the fixed cell.", "An element's sites are numbered in the order in which the structure lists them.", "The remaining notes are on the crystal's structure and ground state.", "A real form can lie above another if it is made at high pressure or temperature. DFT can also misrank two forms, as r²SCAN puts rutile above anatase, and hcp Co above bcc."], "caution": "Some of these results are doubtful; see the notes after them.", "structure": {"cell": {"a": 12.064, "b": 13.185, "c": 11.221}, "sites": [["Mo", "4c", 0, 0.1462, 0.25], ["Mo", "8f", 0, 0.3202, 0.13], ["Mo", "8g", 0.1881, 0.3788, 0.25], ["Mo", "16h", 0.1898, 0.2071, 0.1302], ["Se", "4c", 0, 0.4879, 0.25], ["Se", "8f", 0, 0.1495, 0.019], ["Se", "8g", 0.1442, 0.763, 0.25], ["Se", "8g", 0.1779, 0.0395, 0.25], ["Se", "16h", 0.1735, 0.3803, 0.0195]], "relaxed_in": "r²SCAN", "starting_structure": "a calculated one from the Materials Project"}, "values": {"energy_to_exchange_two_nearby_atoms_eV": 3.72}, "ground_state": {"method": "r²SCAN", "program": "dft", "energy_above_hull_meV_per_atom": 60, "magnetic_order": "antiferromagnetic", "kind_of_order_is_decided_in_this_method": false}, "notes_on_the_results": {"notes": ["The cheapest pair that stays exchanged is Mo3–Se3 (2.53 Å), whose exchange takes 3.72 eV.", "The exchanged Mo ends 1.8 Å from the site that it was given, so the energy is that of what the swap turns into, and not of a plain pair of antisites. The distances that shorten by 0.4 Å or more, to under 3.6 Å, are 1 Mo–Se from 3.65 to 2.48 Å, 1 Mo–Se from 4.02 to 2.58 Å, 2 Mo–Se from 3.58 to 2.72 Å, 1 Mo–Mo from 5.09 to 3.20 Å and 2 Se–Se from 3.58 to 3.06 Å. In all, 1 Mo and 2 Se move by 0.6 to 1.8 Å.", "The exchanged atoms' moments: Mo +1.2 μB, against +0.0 on its own site. Each is counted in a sphere whose size follows the atom's shortest bond, so part of a change can come from that. It has a net moment of 1.72 μB.", "The swap is set against the supercell relaxed without it, which lies 0.12 eV under the undistorted crystal. A learned potential (PET-OMat) finds that Mo3–Se3 (2.53 Å) goes back, so DFT started that pair from the undistorted crystal. Also relaxed: Mo4–Se4 (4.85 Å), 0.60 eV higher; Mo3–Se4 (2.66 Å), 0.65 eV higher; Mo1–Se3 (4.56 Å) from a pushed guess, 1.22 eV higher; Mo3–Se5 (2.59 Å), 1.24 eV higher; Mo3–Se5 (4.86 Å), 1.28 eV higher; Mo4–Se2 (4.62 Å), 1.31 eV higher; Mo3–Se2 (4.58 Å), 1.53 eV higher; Mo4–Se5 (2.62 Å), 1.61 eV higher; Mo1–Se3 (4.56 Å) from its first guess, 1.71 eV higher; Mo2–Se3 (4.73 Å), 1.73 eV higher; Mo2–Se5 (2.56 Å), 1.92 eV higher; Mo1–Se5 (4.98 Å), 2.40 eV higher; and 2 more. Part of that comparison is only on the relaxation's coarser k-points. Mo4–Se4 (2.59 Å), Mo4–Se3 (2.52 Å), Mo4–Se5 (2.61 Å), Mo4–Se2 (2.72 Å) and Mo1–Se2 (2.59 Å) don't count, since on relaxing one of the two atoms goes back to its own site. But the exchange of Mo4–Se4 (2.59 Å) then leaves another defect, with an atom of Mo 2.4 Å from the nearest Mo site. That takes only about 2.3 eV, on the relaxation's k-points and with no further check, so the crystal may disorder more easily than its swap suggests. Further pairs were relaxed only with that potential, which puts Mo3–Se1 (2.69 Å), Mo2–Se3 (4.56 Å), Mo1–Se5 (4.54 Å) and 15 more higher, though it can misrank them, but can't rule out Mo2–Se4 (4.49 Å). The relaxation kept any symmetry that the pair has, which may be all that stops its atoms from going back.", "The remaining notes are on the crystal's structure and ground state.", "Another structure of this formula, a measured one (COD 4327371) in space group P6_3/m, lies 8 meV per atom below the crystal.", "The magnetic order is undecided, since the lowest states are too close to rank with confidence. DFT often gives a metal weak moments that the real one lacks, so this one's may not be real."]}, "run_times": {"this_property": ["The learned potential PET-OMat, relaxations of a supercell with an antisite pair, 2 runs (80 atoms): 2.4 min (12 defect positions) and 2.8 min (26 defect positions) on 16 vCPUs (AMD EPYC).", "r²SCAN relaxation in a fixed cell, 29 runs (80 atoms, 12 k-points, spin-polarised): from 6.2 min (13 steps) to 78 min (45 steps) on 16 vCPUs, summing to 12 h.", "r²SCAN single point, 52 runs: from 78 s to 11 min (both of those: 80 atoms, 12 k-points, spin-polarised) on 16 vCPUs, summing to 4.9 h.", "r²SCAN single point (80 atoms, 96 k-points, spin-polarised): 14 min on 32 vCPUs (Intel Xeon).", "Together these used 283 vCPU-hours.", "Its runs, timed or not, include those on the perfect crystal."]}}